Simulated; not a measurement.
{"formula": "Sr2RhSn2", "space_group": "C2/m", "property": "Mössbauer parameters", "of": {"nucleus": "119Sn"}, "method": {"name": "r²SCAN", "program": "dft", "known_error": "In our tests its isomer shifts missed 27 measured ones by 0.12 mm/s on average, and its splittings were typically a quarter off, and too large for tin(II)."}, "notes": ["The parameters are for atoms at rest. Velocities are for the γ ray of 23.87 keV. The splitting has the sign of eQVzz, for the excited level's tabulated quadrupole moment Q of −132 mb (Stone, IAEA, INDC(NDS)-0833, 2021). A site's number counts its element's sites in the structure's order.", "The isomer shift is against CaSnO₃ or SnO₂, from the density at the nucleus by a straight line that is fitted to the measured shifts of 27 sites. How well it ranks similar crystals hasn't been tested.", "Spin–orbit coupling is left out, which can move the gradients at and beside Sn. In our tests it moved some heavy elements' by next to nothing, and Bi's in Bi₂Se₃ by over half."], "values": {"sites": {"Sn1": {"isomer_shift_mm_per_s": 1.95, "quadrupole_splitting_mm_per_s": 1.24, "Vzz_1e21_V_per_m2": -13.8, "asymmetry": 0.71, "Vzz_axis": "along b"}, "Sn2": {"isomer_shift_mm_per_s": 1.93, "quadrupole_splitting_mm_per_s": -1.21, "Vzz_1e21_V_per_m2": 14.5, "asymmetry": 0.04, "Vzz_axis": "along c (towards a neighbouring Sn)"}}, "mean_isomer_shift_mm_per_s": 1.94}, "structure": {"cell": {"a": 11.698, "b": 4.762, "c": 11.553, "beta": 116.82}, "sites": [["Sr", "4i", 0.0087, 0, 0.1669], ["Sr", "4i", 0.1864, 0, 0.6096], ["Rh", "4i", 0.2833, 0, 0.1551], ["Sn", "4i", 0.3172, 0, 0.9375], ["Sn", "4i", 0.4908, 0, 0.6255]], "relaxed_in": "r²SCAN", "starting_structure": "a calculated one from the Alexandria database"}, "ground_state": {"method": "r²SCAN", "program": "dft", "energy_above_hull_meV_per_atom": 37, "magnetic_order": "none"}, "notes_on_the_results": {"notes": ["By Löwdin's projections, Sn1's valence shell holds 1.36 s and 2.72 p electrons, of which the p orbital along the axis of Vzz holds 0.97 electrons, and the two across it 0.88 each on average; Sn2's valence shell holds 1.32 s and 3.04 p electrons, of which the p orbital along the axis of Vzz holds 0.86 electrons, and the two across it 1.09 each on average. These counts move charge from anions to cations, so they compare only between sites with like neighbours, and to about 0.03 electron. In our tests such counts followed large changes of a gradient, but not always those of about 10%. In a few test crystals an s electron was worth about +3.6 mm/s of shift, and a p electron −0.4."]}, "run_times": {"this_property": ["r²SCAN single point with electric field gradients, 2 runs (10 atoms): 24 s (800 k-points) and 41 s (1,512 k-points) on 16 vCPUs (AMD EPYC).", "r²SCAN single point (10 atoms, 384 k-points): 17 s on 16 vCPUs (AMD EPYC).", "Together these used 22 vCPU-minutes."]}}